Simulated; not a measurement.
{"formula": "Sr2CaSbN", "space_group": "P4/mmm", "property": "Bader charges", "method": {"name": "r²SCAN+rVV10, with Bader's analysis of the density", "program": "our DFT code", "known_error": "In our tests on over 100 crystals, our DFT code's and VASP's mean charges of an element differed by 0.01 e in the median, and by about 0.3 e at most, in perchlorates, where our DFT code's match a calculation with all the electrons."}, "notes": ["A Bader charge is not an oxidation state: in a salt it's usually smaller, and in an alloy it also counts how the atoms share the space.", "Our own script averages the atoms' charges, and gives any maximum of the density on a bond between two like atoms of a non-metal or metalloid to those atoms.", "The values leave out spin–orbit coupling."], "caution": "The crystal's structure or ground state is in some doubt; see the notes after the results.", "structure": {"cell": {"a": 5.16, "c": 4.865}, "sites": [["Sr", "2e", 0, 0.5, 0.5], ["Ca", "1a", 0, 0, 0], ["Sb", "1c", 0.5, 0.5, 0], ["N", "1b", 0, 0, 0.5]], "relaxed_in": "r²SCAN+rVV10", "starting_structure": "a calculated one from the Alexandria database"}, "values": {"mean_charges_e": {"Sr": 1.37, "Ca": 1.39, "Sb": -2.08, "N": -2.04}, "mean_basin_volumes_Å3": {"Sr": 19.6, "Ca": 15.3, "Sb": 54.6, "N": 20.6}}, "ground_state": {"method": "r²SCAN+rVV10", "program": "our DFT code", "energy_above_hull_meV_per_atom": 16, "magnetic_order": "none"}, "notes_on_the_results": {"notes": ["The remaining notes are on the crystal's structure and ground state.", "In r²SCAN+rVV10, a gap as narrow as this crystal's is often half the real one, or less."]}, "run_times": {"this_property": ["Our DFT code, r²SCAN+rVV10 single point with Bader charges (5 atoms, 288 k-points): 8 s on 4 vCPUs (AMD EPYC)."]}}